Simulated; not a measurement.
{"formula": "CrAsTe", "space_group": "Pca2_1", "property": "lattice thermal conductivity", "of": {"temperature_K": 300}, "method": {"name": "the phonons' Boltzmann equation with three-phonon, four-phonon and isotope scattering but none by spins, and wave-like tunnelling between branches, on forces from r²SCAN", "program": "The DFT code, phono3py 4.13 and FourPhonon 1.3, with our own scripts for the force constants", "known_error": "In our test of r²SCAN near 300 K on 44 crystals that are bonded in three dimensions, it lay typically 13% above single crystals' measured values and 50% above polycrystals', and one in ten was off by a factor of 2. None of those was a metal or a magnet, or held hydrogen."}, "notes": ["The conductivity is a mean over directions, for the perfect lattice as it is at 0 K, whether or not that survives to this temperature.", "The force constants were fitted to the forces in 118 randomly displaced supercells, with Born charges found by perturbation theory with PBEsol+U, on the crystal as relaxed in that, with a U of 2.8 eV on Cr.", "The forces are those of the ferromagnetic state that was calculated, at 0 K. Heat that the spins carry is left out, and so is their scattering of phonons. That scattering would lower the lattice's part, above all where the spins are disordered. In our test at 300 K, MnF₂, MnO and MnTe, and NiO and Fe₂O₃ with a U, came out at 0.7 to 1.4 times their measured conductivities, but Cr₂O₃ at 3.4 times.", "The strongest bonds set the cubic forces' share, which says little of a loosely held atom.", "The carriers' medians are weighted by the heat that each mode carries, and that of the free path needn't be the product of the other two. These medians follow whichever modes still carry the heat, so more scattering can raise them.", "Branches are counted from the lowest at each wavevector.", "The phonons' mesh has 729 wavevectors, and a listed mode's share of the heat is that of all its equivalent wavevectors together. The modes nearest Γ also stand for the longer waves that the mesh misses, so their shares, and those of the lowest frequencies, depend on the mesh.", "The grains' walls are taken to scatter every phonon. The values by axis within one grain include tunnelling.", "The crystal is taken as perfectly ordered, and any mixing of its elements on one kind of site, as in a solid solution, would usually lower the conductivity, and greatly if their masses differ widely.", "The heat capacity and the diffusivity too are the vibrations' alone.", "Wavevectors q are in the reciprocal axes of the conventional cell.", "The values leave out spin–orbit coupling.", "The remaining notes are on the crystal's structure and ground state.", "r²SCAN can choose the wrong magnetic order, or give one to a crystal that really has none."], "caution": "The crystal's structure or ground state is in some doubt; see the notes after the results.", "values": {"conductivity_W_per_m_K": 14, "conductivity_by_axis_W_per_m_K": {"a": 14, "b": 13, "c": 15}, "isotopically_pure_conductivity_W_per_m_K": 14, "conductivity_in_100_nm_grains_W_per_m_K": 6.4, "conductivity_by_axis_within_one_100_nm_grain_W_per_m_K": {"a": 6.5, "b": 6.0, "c": 6.8}, "frequency_below_which_heat_is_carried_in_100_nm_grains_cm-1": {"50%": 69, "90%": 111}, "percent_of_heat_by_the_lowest_three_branches_in_100_nm_grains": 72, "lattice_thermal_diffusivity_mm2_per_s": 7.8, "isochoric_heat_capacity_MJ_per_m3_K": 1.79, "heat_carriers": {"median_free_path_nm": 130, "median_speed_km_per_s": 2.4, "median_lifetime_ps": 49, "percent_of_heat_capacity_that_carries_half_the_heat": 1.8}, "frequency_below_which_heat_is_carried_cm-1": {"50%": 60, "90%": 89}, "percent_of_heat_by_frequency_cm-1": {"0 to 40": 23, "40 to 60": 27, "60 to 80": 33, "80 to 100": 9, "100 to 120": 4, "over 120": 3}, "percent_of_heat_by_branch": {"1": 32, "2": 26, "3": 26, "4": 5, "5": 3, "6": 1, "7 to 36": 8}, "modes_that_carry_the_most_heat": [{"branch": 3, "at": "q = (1/9, 1/9, 1/9)", "equivalent_wavevectors": 8, "frequency_cm-1": 46, "speed_km_per_s": 4.4, "lifetime_ps": 78, "percent_of_heat": 2.6}, {"branch": 3, "at": "q = (1/9, 0, 1/9)", "equivalent_wavevectors": 4, "frequency_cm-1": 39, "speed_km_per_s": 4.5, "lifetime_ps": 72, "percent_of_heat": 1.5}, {"branch": 3, "at": "q = (0, 1/9, 1/9)", "equivalent_wavevectors": 4, "frequency_cm-1": 38, "speed_km_per_s": 4.5, "lifetime_ps": 70, "percent_of_heat": 1.4}, {"branch": 3, "at": "q = (1/9, 1/9, 0)", "equivalent_wavevectors": 4, "frequency_cm-1": 38, "speed_km_per_s": 4.5, "lifetime_ps": 63, "percent_of_heat": 1.3}, {"branch": 3, "at": "q = (0, 0, 1/9)", "equivalent_wavevectors": 2, "frequency_cm-1": 29, "speed_km_per_s": 4.9, "lifetime_ps": 82, "percent_of_heat": 1.1}, {"branch": 3, "at": "q = (1/9, 1/9, 2/9)", "equivalent_wavevectors": 8, "frequency_cm-1": 65, "speed_km_per_s": 4.0, "lifetime_ps": 46, "percent_of_heat": 1.1}, {"branch": 3, "at": "q = (2/9, 1/9, 1/9)", "equivalent_wavevectors": 8, "frequency_cm-1": 64, "speed_km_per_s": 4.0, "lifetime_ps": 45, "percent_of_heat": 1.1}, {"branch": 3, "at": "q = (1/9, 0, 0)", "equivalent_wavevectors": 2, "frequency_cm-1": 29, "speed_km_per_s": 4.8, "lifetime_ps": 75, "percent_of_heat": 1.0}], "heat_capacity_weighted_anharmonic_linewidth_percent_of_frequency": 0.48, "cubic_forces_at_classical_thermal_displacements_percent_of_harmonic": 15, "four_phonon_percent_of_heat_carrying_phonons_scattering": 4, "tunnelling_percent_of_conductivity": 0}, "structure": {"cell": {"a": 6.395, "b": 6.403, "c": 6.397}, "sites": [["Cr", "4a", 0.0135, 0.2297, 0], ["As", "4a", 0.122, 0.1236, 0.3723], ["Te", "4a", 0.1136, 0.6401, 0.1087]], "relaxed_in": "r²SCAN", "starting_structure": "a calculated one from the Alexandria database"}, "ground_state": {"method": "r²SCAN", "program": "dft", "energy_above_hull_meV_per_atom": 6, "magnetic_order": "ferromagnetic"}, "notes_on_the_results": {"notes": ["The conductivity would be 4% higher without four-phonon scattering, and unchanged in the relaxation-time approximation.", "Our own correction for the longest sound waves, which phono3py's mesh samples poorly, gives 8% of the conductivity.", "By the fitted force constants, the lowest optical mode at Γ is 87 cm⁻¹, moving the atoms mostly along b, with 63% of its kinetic energy on Te, 24% on As and 13% on Cr; and the lowest mode of the waves that double the cell, at q = (1/2, 0, 0), is 62 cm⁻¹, moving the atoms mostly along b, with 57% of its kinetic energy on Te, 27% on As and 16% on Cr. A mode can be low because its atoms are heavy, so these shares needn't show which atom is held most loosely.", "A separate calculation of its harmonic spectrum, by frozen waves, found no imaginary mode at its own wavevectors.", "The remaining notes are on the crystal's structure and ground state.", "Without a U, the gap in r²SCAN of a compound with moments on an open d shell can be several times too narrow."]}, "run_times": {"this_property": ["Drawing of randomly displaced supercells: 2 s on 4 vCPUs (AMD EPYC).", "r²SCAN single point, 122 runs (spin-polarised): from 8 s (48 atoms, 4 k-points) to 2.0 min (60 atoms, 12 k-points) on 16 vCPUs, summing to 91 min.", "PBEsol+U single point, 14 runs (12 atoms, spin-polarised): from 6 s (3×3×3 k-mesh, light settings) to 48 s (6×6×6 k-mesh) on 4 vCPUs (Intel Xeon), summing to 4.4 min.", "PBEsol+U search for the lowest filling of the orbitals, 2 runs (12 atoms, 3×3×3 k-mesh, spin-polarised, light settings): 13 to 31 s each on 4 vCPUs (Intel Xeon).", "PBEsol+U relaxation (12 atoms, 96 k-points, spin-polarised, 6 steps): 21 s on 16 vCPUs (Intel Xeon).", "PBEsol+U single point with band energies, 3 runs (12 atoms, 150 k-points, spin-polarised): from 24 s (bands at 45 k-points) to 31 s (bands at 74 k-points) on 16 vCPUs, summing to 84 s.", "PBEsol+U single point with band energies, 3 runs (12 atoms, 150 k-points, bands at 10 k-points, spin-polarised): 52 to 54 s each on 4 vCPUs (Intel Xeon), summing to 2.7 min.", "PBEsol+U DFPT permittivity and Born charges with their ground state (12 atoms, 150 k-points, 8×8×8 k-mesh for the density and further k-points of its own for the field's response, spin-polarised): 2.9 min on 32 vCPUs (Intel Xeon).", "phono3py and FourPhonon, phonon Boltzmann transport with three-phonon scattering and randomly sampled four-phonon processes, after a fit of force constants to given forces (12 atoms, 729 three-phonon q-points): 3.3 min on 16 vCPUs (AMD EPYC).", "Together these used 28 vCPU-hours."]}}